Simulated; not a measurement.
{"formula": "HfTiNi2", "space_group": "R-3m", "property": "plasma frequency and Fermi velocity", "method": {"name": "r²SCAN", "program": "The DFT code and BoltzTraP2 26.3.1", "known_error": "In our tests on 28 metals, its plasma frequencies missed the measured ones by 13% in the median and were mostly too high, most of all in the magnets Fe and FeSn, at 1.7 and 2.6 times the measured."}, "notes": ["BoltzTraP2 interpolated the bands from 366 irreducible k-points. The sums over the Fermi surface are at 300 K, without spin–orbit coupling. The plasma frequency is Drude's, unscreened. All electrons are taken to have one mean free path λ, which isn't calculated. Correlations that make electrons heavier are left out."], "structure": {"cell": {"a": 4.162, "c": 11.998}, "sites": [["Hf", "3a", 0, 0, 0], ["Ti", "3b", 0, 0, 0.5], ["Ni", "6c", 0, 0, 0.2173]], "relaxed_in": "r²SCAN", "starting_structure": "a calculated one from the Alexandria database"}, "values": {"plasma_frequency_eV": 2.83, "rms_fermi_velocity_1e5_m_per_s": 3.1, "resistivity_times_mean_free_path_1e-16_ohm_m2": 20.2, "lowest_plasma_frequency_eV": 2.56, "highest_plasma_frequency_eV": 2.95, "resistivity_times_mean_free_path_along_best_axis_1e-16_ohm_m2": 18.9, "resistivity_times_mean_free_path_along_worst_axis_1e-16_ohm_m2": 23.3}, "ground_state": {"method": "r²SCAN", "program": "dft", "energy_above_hull_meV_per_atom": 62, "magnetic_order": "none"}, "notes_on_the_results": {"notes": ["The plasma frequency is 2.95 eV in the ab plane and 2.56 along c, with a root mean square of 2.83. On their own k-mesh, these sums have 0.48 states per eV and atom at the Fermi level.", "The resistivity times λ is 18.9 × 10⁻¹⁶ Ω m² in the ab plane and 23.3 along c, with a harmonic mean of 20.2.", "The remaining notes are on the crystal's structure and ground state.", "Another structure of this formula, one from Alexandria in space group P2_1/m, lies 61 meV per atom below the crystal."]}, "run_times": {"this_property": ["r²SCAN single point with band energies, 3 runs (4 atoms, 800 k-points): from 17 s (bands at 146 k-points) to 24 s (bands at 366 k-points) on 4 vCPUs (Intel Xeon), summing to 61 s.", "BoltzTraP2, band interpolation and Boltzmann transport, 2 runs (4 atoms, 4 bands): 4 s (146 irreducible k-points) and 7 s (366 irreducible k-points) on 4 vCPUs (AMD EPYC).", "Together these used 4.8 vCPU-minutes."]}}